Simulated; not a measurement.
{"formula": "ZrO2", "space_group": "Pca2_1", "property": "point defect", "of": {"defect": "interstitial As"}, "method": {"name": "HSE06 supercell at one k-point, with the atoms relaxed from where r²SCAN left them after a search in PBEsol, and corrected for its size, with r²SCAN's changes of energy in a larger supercell of 192 atoms", "program": "VASP 6.6.1, with our DFT code for the band gap and the permittivities, and pydefect 0.10.1 for the correction", "known_error": "This sort of defect wasn't checked systematically, but donors' levels deeper than 0.1 eV were 0.3 eV from measured ones on average, and anion vacancies' 0.5 eV; those tests had no larger supercell and no relaxation in the hybrid. This method failed a later check on impurities of many sorts, though it would have passed without the cases in Ge. It missed 11 of 52 measured levels, and we allowed at most a fifth. With each missed one put at a band edge, it was off by 17% of the gap on average, and a guess of mid-gap by 24%. That leaves out 54 more, which it hadn't settled or hadn't been run for. Of the 33 in hosts other than Ge it missed 2, and was off by 9%, against that guess's 24%."}, "notes": ["Charges from +5 to −3 were calculated, in a supercell of 96 atoms whose images lie 10.6 Å apart. There, at one mean-value k-point, away from Γ, VASP relaxed 55 defect structures with PBEsol, and then, with r²SCAN, the best at each charge that the defect held. A relaxation stops, often at its first step in the second functional, once it is predicted to gain under 4 meV more in the first or 8 meV in the second, and that gain is counted. One that runs out of steps may have up to 50 meV left. The size correction (after Kumagai and Oba) uses a static permittivity of 22 to 28 by axis.", "The remaining notes are on the crystal's structure and ground state.", "The gap in r²SCAN is typically 20 to 30% too narrow, by our tests."], "caution": "Some of these results are doubtful; see the notes after them.", "structure": {"cell": {"a": 5.287, "b": 5.073, "c": 5.098}, "sites": [["Zr", "4a", 0.0306, 0.2336, 0], ["O", "4a", 0.1342, 0.4323, 0.3582], ["O", "4a", 0.2294, 0.9637, 0.7512]], "relaxed_in": "r²SCAN", "starting_structure": "a calculated one from the Materials Project"}, "values": {"host_band_gap_eV": 5.51, "stable_charges": [5, 3, 1, -3], "transition_levels": [{"charges": "+5/+3", "above_valence_band_eV": 2.34, "below_conduction_band_eV": 3.16}, {"charges": "+3/+1", "above_valence_band_eV": 3.01, "below_conduction_band_eV": 2.5}, {"charges": "+1/-3", "above_valence_band_eV": 3.8, "below_conduction_band_eV": 1.7}]}, "ground_state": {"method": "r²SCAN", "program": "our DFT code", "energy_above_hull_meV_per_atom": 17, "magnetic_order": "none"}, "notes_on_the_results": {"notes": ["VASP then relaxed the perfect cell and nine of the defect's structures in HSE06, on the same lattice. The perfect cell's atoms moved by up to 0.02 Å, which gained 0.04 eV, and the defect's structures were given the same moves beforehand. The valence-band top is the perfect cell's highest level, moved by r²SCAN's step from its k-point to the true top. The gap of 5.51 eV is HSE06's by our DFT code on r²SCAN's structure, plus the 0.01 eV by which relaxing widened it at the cell's k-point.", "With r²SCAN, VASP also relaxed the states that are stable or nearly so in a larger supercell, of 192 atoms whose images lie 14.4 Å apart, and corrected them likewise. That changed their energies by +0.89 eV at +5, +0.52 eV at +4, +0.06 eV at +3, 0.00 eV at +2, −0.01 eV at +1, −0.09 eV at 0, +0.18 eV at −1, 0.00 eV at −2 and −0.07 eV at −3. HSE06 wasn't run in that cell, and its energies at those charges are given the same changes. A still larger cell might move a level by up to as much again, either way.", "As the Fermi level rises through the gap, the defect's charge goes from +5 to +3, then +1, then −3. (+5/+3) lies 2.34 eV above the valence-band top and 3.16 eV below the conduction-band bottom. It takes more than one electron at once (negative U), and there the charge +4 lies 0.76 eV higher. (+3/+1) lies 3.01 eV above the valence-band top and 2.50 eV below the conduction-band bottom. It takes more than one electron at once (negative U), and there the charge +2 lies 0.48 eV higher. (+1/−3) lies 3.80 eV above the valence-band top and 1.70 eV below the conduction-band bottom. It takes more than one electron at once (negative U), and there the charge 0 lies 0.45 eV higher, −1 lies 0.14 eV higher and −2 lies 0.35 eV higher.", "Counting from the valence-band top, the study from r²SCAN's energies, in HSE06's gap of 5.50 eV on r²SCAN's structure, has (+5/+3) at 2.15 eV; (+3/+1) at 2.99 eV; (+1/−3) at 3.66 eV.", "At a charge of −3, it has 6 Zr at 2.48 to 2.97 Å and 8 O at 2.70 to 3.02 Å, and one O atom has moved 2.1 Å away from it. At a charge of +1, it has 2 O at 1.83 to 1.88 Å, and one Zr atom has moved 1.3 Å away from it. At a charge of +3, it has 3 O at 1.78 to 1.83 Å. At a charge of +5, it has 6 O at 1.80 to 1.83 Å, and one O atom has moved 0.9 Å towards it.", "At a charge of −1 it can rearrange, but the best such structure that was found misses being stable by 0.14 eV where it comes nearest: it has 1 O at 1.93 Å, and one O atom has moved 1.9 Å away from it.", "The defect's own relaxation in HSE06 gained 0.04 eV at +5, 0.05 eV at +4, 0.03 eV at +3, 0.03 eV at +2, 0.03 eV at +1, 0.03 eV at 0, 0.04 eV at −1, 0.04 eV at −2 and 0.04 eV at −3.", "The following capture's numbers are only for information, and aren't settled, since one of its two states isn't counted as stable. At a charge of +2 the defect can capture an electron from the conduction-band bottom, which frees 2.97 eV. The atoms then rearrange, by 32.3 amu^½ Å in mass-weighted distance, and give 1.24 eV to phonons, so the emission peaks at 1.73 eV. Of that relaxation, 0.34 eV is the correction for the cell's size, mostly for the ions' polarisation beyond it. The motion and its forces are only those within the cell. An atom moves by 1.5 Å or more, so that distance is too long if a like site lies nearer. By the forces that set off that motion, the phonons' mean energy is 60 meV, and so the Huang–Rhys factor is 21. That makes the band 0.64 eV wide at half its height in the cold, and 0.71 eV at 300 K. The two states' parabolas cross 0.60 eV up, which is the classical barrier to capture without light. Any error in HSE06's gap passes into these energies. This capture is at the level (+2/+1), 2.53 eV above the valence-band top and 2.97 eV below the conduction-band bottom. That isn't among the levels above, since the state at a charge of +2 misses being stable by 0.48 eV where it comes nearest. In that state, with one unpaired electron and 69% of the atoms' spin on one As, one O and one Zr, it has 4 O at 1.79 to 2.18 Å.", "At a charge of +5 the correction for the cell's size is 2.2 eV. It takes the charge as a point, and hasn't been tested here at so high a charge, so what rests on that state is less sure than usual.", "Each charge's spin was chosen at a k-point that splits degenerate levels, and in PBEsol unless another came close there, so a higher one may be the true one. Only its likeliest places were calculated, so a lower one may have been missed. At a charge of −3 it has pushed one O so far that it may have taken that atom's site, and left that atom as the interstitial. The two may then cost less apart. Only the nearest neighbours are listed, so longer bonds may be left out.", "HSE06 often makes so wide a gap too narrow, by a few tenths of an eV or, in the widest, by over 2 eV, so levels may lie further from one edge or both than is given, and one just inside the true gap may be missed.", "The functionals r²SCAN and HSE06 agree that this defect can turn positive (a donor level) or negative (an acceptor level), and that it is stable at a charge of +5, +3, +1 and −3. A level counts here however deep it is, and needn't dope the crystal. Further charges may be stable in r²SCAN. Of the levels that can be compared, (+5/+3) differs most: r²SCAN and HSE06 put it 39% and 42% of the way up their gaps, and differ by 3% of the gap. These results aren't independent: the hybrid starts from r²SCAN's structures and spins and tries no other charge, and r²SCAN takes HSE06's band edges. The defect wasn't calculated in DD-RSH-CAM.", "Across a series of dopants between the atoms in this crystal, r²SCAN and HSE06 agree on the trend of the levels that both give as values. Among 10 dopants, 40 pairs of those levels have the same charges and lie at least 5% of the gap apart in some functional, and both put 40 of these pairs in the same order. That leaves out any level that one of them doesn't settle, on which they may agree less. On whether a dopant can turn positive, negative, both or neither anywhere in the gap, they agree for 10 of the 10 whose stable charges both give. DD-RSH-CAM has too few of those levels to be compared.", "The remaining notes are on the crystal's structure and ground state.", "The crystal lies 17 meV per atom above another structure of this formula, a measured one (COD 2300296) in space group P2_1/c."]}, "run_times": {"this_property": ["Our DFT code, r²SCAN single point (12 atoms, 72 k-points): 4 s on 4 vCPUs (AMD EPYC).", "Our DFT code, HSE06 single point with band energies (12 atoms, 36 k-points, bands at 8 k-points): 55 s on 16 vCPUs (Intel Xeon).", "Our DFT code, r²SCAN single point with band energies (12 atoms, 128 k-points, bands at 4 k-points): 6 s on 4 vCPUs (AMD EPYC).", "Our DFT code, r²SCAN DFPT Γ-point phonons, permittivity and Born charges with their ground state (12 atoms, 72 k-points, further k-points of its own for the field's response): 13 s on 16 vCPUs (AMD EPYC).", "pydefect, finite-size charge corrections, 79 runs: 2 to 4 s each on 4 vCPUs, summing to 4.0 min.", "Its runs, timed or not, include those on the perfect crystal, and the semilocal search for the defect's structures."]}}